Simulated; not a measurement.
{"formula": "Ag5Ga", "space_group": "C2/m", "property": "Bader charges", "method": {"name": "r²SCAN, with Bader's analysis of the density", "program": "our DFT code", "known_error": "In our tests on over 100 crystals, our DFT code's and VASP's mean charges of an element differed by 0.01 e in the median, and by about 0.3 e at most, in perchlorates, where our DFT code's match a calculation with all the electrons."}, "notes": ["A Bader charge is not an oxidation state: in a salt it's usually smaller, and in an alloy it also counts how the atoms share the space.", "Our own script averages the atoms' charges, and gives any maximum of the density on a bond between two like atoms of a non-metal or metalloid to those atoms.", "Electrons between the atoms, as in an electride, count as an atom's unless the density has a maximum there."], "values": {"mean_charges_e": {"Ag": -0.05, "Ga": 0.27}, "mean_basin_volumes_Å3": {"Ag": 17.3, "Ga": 15.5}}, "structure": {"cell": {"a": 9.139, "b": 4.125, "c": 5.763, "beta": 109.75}, "sites": [["Ag", "2a", 0, 0, 0], ["Ag", "4i", 0.3279, 0, 0.6672], ["Ag", "4i", 0.3403, 0, 0.1731], ["Ga", "2c", 0, 0, 0.5]], "relaxed_in": "r²SCAN", "starting_structure": "a calculated one from the Alexandria database"}, "ground_state": {"method": "r²SCAN", "program": "our DFT code", "energy_above_hull_meV_per_atom": 18, "magnetic_order": "none"}, "run_times": {"this_property": ["Our DFT code, r²SCAN single point with Bader charges (6 atoms, 972 k-points): 35 s on 4 vCPUs (Intel Xeon)."]}}